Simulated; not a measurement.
{"formula": "ErCrO4", "space_group": "I4_122", "property": "lattice thermal conductivity", "of": {"temperature_K": 600}, "method": {"name": "the phonons' Boltzmann equation with three-phonon, four-phonon and isotope scattering but none by spins, and wave-like tunnelling between branches, on forces from r²SCAN+U", "program": "Our DFT code, phono3py 4.13 and FourPhonon 1.3, with our own scripts for the force constants", "known_error": "Our test against measurement left out runs that failed such a check."}, "notes": ["The forces are those of the ferromagnetic state that was calculated, at 0 K. Heat that the spins carry is left out, and so is their scattering of phonons. That scattering would lower the lattice's part, above all where the spins are disordered. In our test at 300 K, MnF₂, MnO and MnTe, and NiO and Fe₂O₃ with a U, came out at 0.7 to 1.4 times their measured conductivities, but Cr₂O₃ at 3.4 times.", "Wavevectors q are in the reciprocal axes of the conventional cell.", "Our tests of these vibrations against measurement had no crystal with a partly filled 4f shell in the core.", "The remaining notes are on the crystal's structure and ground state.", "Er is calculated as trivalent, with its 4f electrons held in the core, so their moment and levels are left out. Its PAW file is pslibrary's, regenerated with an added f projector that was set by agreement with VASP.", "r²SCAN+U can choose the wrong magnetic order, or give one to a crystal that really has none.", "With a U, an order of the d orbitals can distort a crystal far more than it really does."], "caution": "Some of these results are doubtful; see the notes after them.", "structure": {"cell": {"a": 7.046, "c": 6.193}, "sites": [["Er", "4a", 0, 0, 0], ["Cr", "4b", 0, 0, 0.5], ["O", "16g", 0.0048, 0.6841, 0.9256]], "relaxed_in": "r²SCAN+U (U = 1 eV on Cr)", "starting_structure": "a measured one from the Crystallography Open Database"}, "values": {"conductivity_W_per_m_K": null}, "ground_state": {"method": "r²SCAN+U", "program": "our DFT code", "energy_above_hull_meV_per_atom": 0, "magnetic_order_without_4f_moments": "ferromagnetic"}, "notes_on_the_results": {"notes": ["Those differ slightly, which adds to the error of any difference between the runs, and can by itself fail a check.", "The conductivity isn't settled, since the fitted force constants miss the harmonic forces by 7.5%, where the limit is 5%. That is a failure of the fit, which in a magnet or a metal can come of the electrons changing their state as the atoms move.", "The fitted force constants miss the cubic forces by 27.4%, where the limit is 25%. That is a failure of the fit, which in a magnet or a metal can come of the electrons changing their state as the atoms move. The solution itself came to 3.09 W/(m K), as a mean over directions. That and the figures below may be far off, and count as no values. The force constants were fitted to the forces in 112 randomly displaced supercells, with Born charges found by perturbation theory in our DFT code with PBEsol+U, on the crystal as relaxed in that, with a U of 2.8 eV on Cr.", "By direction, the solution came to 2.65 W/(m K) in the plane of a and b, and 3.97 along c.", "The heat capacity is 2.96 MJ/(m³ K). In displacements as large as classical thermal motion's, the cubic forces are 22% of the harmonic ones. The strongest bonds set that figure, which says little of a loosely held atom. Over all the modes, most of which carry little heat, the phonons' widths are on average 5.4% of their frequencies. Four-phonon collisions make 11% of the scattering of those that carry the heat.", "Half of the heat is carried by phonons below 65 cm⁻¹, and nine tenths below 234, in a spectrum that reaches 951 and whose widest gap runs from 448 to 736. Half is carried by free paths of over 11 nm, in modes that hold 1.3% of the heat capacity. Half is carried by phonons that are faster than 2.9 km/s, and half by those that live longer than 3.3 ps. These medians follow whichever modes still carry the heat, so more scattering can raise them.", "By frequency, in steps of 50 cm⁻¹ from zero, the shares of the heat are 28, 46, 11, 4, 2, 1, 2, 1 and 0%, with 5% above 450. By branch, counted from the lowest at each wavevector, the first 6 carry 30, 25, 20, 1, 2 and 4%, and the other 30 together 18%.", "These are the 8 modes with the largest shares of the heat on this mesh of 686 wavevectors, each with its number of equivalent wavevectors, its frequency, speed and lifetime, and their joint share: branch 3 at q = (1/7, 0, 1/7), ×8, 65 cm⁻¹, 6.2 km/s, 5.8 ps, 4.4%; branch 3 at q = (1/7, 0, 0), ×4, 43 cm⁻¹, 6.0 km/s, 9.0 ps, 3.4%; branch 3 at q = (1/7, 1/7, 1/7), ×8, 72 cm⁻¹, 5.7 km/s, 5.5 ps, 3.1%; branch 1 at q = (1/7, 0, 1/7), ×8, 25 cm⁻¹, 2.6 km/s, 20 ps, 2.7%; branch 2 at q = (1/7, 0, 0), ×4, 20 cm⁻¹, 2.9 km/s, 29 ps, 2.5%; branch 2 at q = (1/7, 0, 1/7), ×8, 39 cm⁻¹, 3.9 km/s, 8.0 ps, 2.3%; branch 3 at q = (0, 0, 1/7), ×2, 56 cm⁻¹, 7.1 km/s, 7.2 ps, 2.2%; branch 1 at q = (1/7, 0, 0), ×4, 12 cm⁻¹, 1.8 km/s, 65 ps, 2.1%. The modes nearest Γ also stand for the longer waves that the mesh misses, so their shares, and those of the lowest frequencies, depend on the mesh.", "It would be 14% higher without four-phonon scattering, the same with one isotope of each element, and the same by relaxation times. Tunnelling between modes gives 16% of it, or 0.51 W/(m K), which is left out of the shares of the heat above. Our own correction for the longest sound waves, which phono3py's mesh samples poorly, gives 10% of the conductivity. In grains of 100 nm, whose walls scatter every phonon, it is 2.65 W/(m K), or 86% as much. That includes 0.51 W/(m K) of tunnelling, which was calculated again with the walls' scattering added to the modes' widths. Of the heat in those grains, tunnelling aside, half is carried below 72 cm⁻¹ and nine tenths below 302, and the lowest three branches carry 71%. With tunnelling, the conductivity within such a grain is 2.27 W/(m K) along a, 2.27 along b and 3.40 along c. Tunnelling isn't calculated again for the mean values without four-phonon scattering and with one isotope of each element, but is held at 0.51 W/(m K).", "By the fitted force constants, the lowest optical mode at Γ is 93 cm⁻¹, moving the atoms mostly perpendicular to c, with 98% of its kinetic energy on O; and the lowest mode of the waves that double the cell, at the zone-boundary point q = (0, 0, 1), is 52 cm⁻¹, moving the atoms mostly perpendicular to c, with 66% of its kinetic energy on Er, 17% on Cr and 17% on O. A mode can be low because its atoms are heavy, so these shares needn't show which atom is held most loosely.", "At 600 K its phonons are strongly damped. Heat then also shifts their frequencies, which is left out, and can change the value by a third or more. The 4f levels of Er, which scatter phonons and hold heat in a real crystal, are left out.", "A separate calculation of its harmonic spectrum, by frozen waves, found no imaginary mode at its own wavevectors.", "The remaining notes are on the crystal's structure and ground state.", "The crystal's structure is within 0.1 Å of space group I4_1/amd.", "The crystal's relaxation began in space group I4_1/amd with 12 atoms in the primitive cell, and didn't keep that symmetry.", "In our tests on oxides of tetravalent or pentavalent Cr, so narrow a gap in r²SCAN with a U was typically a quarter of HSE06's. So it may be several times too narrow, though the only one that we could set against measurement was too wide."]}, "run_times": {"this_property": ["Drawing of randomly displaced supercells: 1 s on 4 vCPUs (AMD EPYC).", "Our DFT code, r²SCAN+U single point, 120 runs (spin-polarised): from 48 s (36 atoms, 50 k-points) to 14 min (60 atoms, 72 k-points) on 16 vCPUs, summing to 5.7 h.", "Our DFT code, r²SCAN+U single point, with its SCF unconverged, 2 runs (60 atoms, spin-polarised): 13 min (25 k-points) and 25 min (36 k-points) on 16 vCPUs (AMD EPYC).", "Our DFT code, r²SCAN+U single point, 2 runs (60 atoms, spin-polarised): 17 min (25 k-points) and 40 min (36 k-points) on 32 vCPUs (AMD EPYC).", "Our DFT code, PBEsol+U single point, 5 runs (12 atoms, spin-polarised): from 7 s (32 k-points, light settings) to 20 s (256 k-points) on 4 vCPUs (AMD EPYC), summing to 59 s.", "Our DFT code, PBEsol+U search for the lowest filling of the orbitals, 2 runs (12 atoms, 3×3×3 k-mesh, spin-polarised, light settings): 7 to 49 s each on 4 vCPUs (AMD EPYC).", "Our DFT code, PBEsol+U relaxation (12 atoms, 5×5×5 k-mesh, spin-polarised, 8 steps): 1.7 min on 4 vCPUs (AMD EPYC).", "Our DFT code, PBEsol+U relaxation (12 atoms, 256 k-points, spin-polarised, 2 steps): 21 s on 16 vCPUs (AMD EPYC).", "Our DFT code, PBEsol+U single point with band energies (12 atoms, 256 k-points, bands at 97 k-points, spin-polarised): 45 s on 16 vCPUs (AMD EPYC).", "Our DFT code, PBEsol+U single point with band energies, 2 runs (12 atoms, 256 k-points, spin-polarised): 37 s (bands at 10 k-points) and 52 s (bands at 39 k-points) on 4 vCPUs (AMD EPYC).", "Our DFT code, PBEsol+U DFPT permittivity and Born charges with their ground state (12 atoms, 256 k-points, 256-point k-mesh for the field's response in a reduced basis, 1,280-point k-mesh for the sum of the electric susceptibility, spin-polarised): 5.3 min on 16 vCPUs (AMD EPYC).", "phono3py and FourPhonon, phonon Boltzmann transport with three-phonon scattering and randomly sampled four-phonon processes, after a fit of force constants to given forces (12 atoms, 686 three-phonon q-points): 3.2 min on 16 vCPUs (AMD EPYC).", "Together these used 134 vCPU-hours."]}}